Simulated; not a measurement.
{"material": "K(110) on ZrO₂(110) (polar orthorhombic hafnia structure)", "family": "metal films on oxides and halides", "design": {"metal": "K(110)", "substrate": "o-ZrO2(110)"}, "interface": "K(110) on ZrO₂(110) (polar orthorhombic hafnia structure)", "metal_structure": "bcc", "model": "A clean film on a clean face, at 0 K. It is strained to a common cell with at least six of its atoms to a layer, and never to a smaller one or a multiple of that, even where the two lattices match, so it usually meets the face at many different sites. The work of adhesion is the work to part them, or twice the metal's surface energy if that is less. The contact angle follows from it by the Young–Dupré equation.", "method": "r²SCAN+rVV10 with PAW at 450 eV, in the DFT code. The learned potential PET-MAD searched for the face's reconstruction and the film's placing, and DFT relaxed the lowest that it found, with the ceramic's lower half held and the film's outer layers rigid. There is no dipole correction. Each material's crystal and surface energy, and an insulator's band edges, were calculated once beforehand, and aren't among this design's timed runs.", "check_against_measurements": {"summary": "The work of adhesion was compared with published wetting, mostly read at second hand (Harding 1970, Ogino 1973, Li 1992, Gladkikh 2015, and others). Nearly all is of liquid drops, whose works were divided by 0.78, the median ratio of the liquids' measured tensions to the calculated surface energies. On 46 pairs, changes were 0.73 J/m² off, against 0.84 for predicting none, but changes of substrate alone were no better than predicting none, and Fe, Co and Ni on silica came out about 1 J/m² too low. So the least change is supported only for a change of metal. A single contact angle, fitted to all pairs, does better, at 0.60. Pairs that reacted in the laboratory were left out, though some are allowed here, such as Ti on MgO. The angle was not scored, and the height and the barrier are unchecked. Three pairs that were found later, on Y₂O₃ and BaTiO₃, were missed by 0.4 to 0.6 J/m², and leave those figures nearly as they are. Only 16 of the listed crystals were compared, so the rest are unchecked, as are films of Sb, Bi and compounds.", "properties": {"work of adhesion": {"bar": "missed, with an error in a change of 0.73 J/m² where at most 0.45 was allowed, and 73% of signs right where 80% were needed", "least_change_taken_as_resolved": "0.8 J/m²"}}, "failed": {"a work of adhesion's change between two substrates": "an error in a change of 0.68 J/m², against a bar of 0.45 and 0.60 for predicting no change"}}, "known_limit": "The work to part is the strained film's, while the metal's surface energy is the unstrained one. The contact angle, the cap on the work of adhesion and any interface energy therefore mix the two, and may be biased where the strain changes the film's area by over 5%, as it does in this cell. The size of that bias wasn't calculated.", "caution": "Some of these results are doubtful; see the notes after them.", "work_of_adhesion_J_per_m2": 0.26, "work_to_part_J_per_m2": 0.71, "work_to_part_before_sides_relax_J_per_m2": 0.97, "work_to_part_by_PET_MAD_J_per_m2": 0.65, "given_back_as_sides_relax_J_per_m2": {"film": 0.17, "ceramic": 0.09}, "contact_angle_degrees": 0, "metal_surface_energy_J_per_m2": 0.13, "ceramic_surface_energy_mean_of_both_faces_J_per_m2": 1.87, "first_layer_above_highest_ceramic_atom_angstrom": 2.07, "first_layer_to_nearest_ceramic_atom": {"K–O": {"least_angstrom": 2.55, "mean_angstrom": 2.57, "film_atoms": 6, "film_atoms_near_the_least": 6, "near_means_within_angstrom": 0.35}, "K–Zr": {"least_angstrom": 3.77, "mean_angstrom": 3.78, "film_atoms": 6, "film_atoms_near_the_least": 6, "near_means_within_angstrom": 0.35}}, "in_the_top_angstrom_of_a_cell_of_the_bare_face": "4 O and 2 Zr", "area_angstrom2": 111.5, "film_principal_strains": [-0.0253, -0.041], "angle_as_laid_between_film_shortest_in_plane_bond_and_face_shortest_repeat_degrees": 16.0, "k_mesh": [3, 2, 1], "electron_barrier_with_HSE06_edges_eV": 1.02, "ceramic_HSE06_gap_on_its_mesh_eV": 5.52, "barrier_range_over_the_middle_atoms_eV": 0.24, "barrier_definition": "The bulk's HSE06 conduction edge, lined up on the electrostatic potential at the slab's middle atoms, less the slab's r²SCAN+rVV10 Fermi level. The range is the span of those atoms' line-ups. That span is between single sites of a thin, relaxed slab, and isn't the mean's error. In 173 test designs the innermost atoms alone moved the mean by at most about 0.25 eV.", "bulk_HSE06_and_r2SCAN_edges_seconds_on_16_CPUs": 137, "crystals": ["ZrO₂ is indexed in Pca21, with a = 5.271 Å, b = 5.061 Å, c = 5.084 Å, as DFT relaxed it. It started from the Materials Project's entry mp-556605, which PET-MAD relaxed first."], "structure_relaxed_by_PET_MAD": {"cell_angstrom": [[-7.308, 5.084, 0.0], [-7.308, -10.169, 0.0], [0.0, 0.0, 34.372]], "elements": ["O", "O", "O", "O", "O", "O", "O", "O", "O", "Zr", "Zr", "Zr", "Zr", "Zr", "Zr", "O", "O", "O", "O", "O", "O", "Zr", "Zr", "Zr", "Zr", "Zr", "Zr", "O", "O", "O", "O", "O", "O", "O", "O", "O", "O", "O", "O", "O", "O", "O", "O", "O", "O", "Zr", "Zr", "Zr", "Zr", "Zr", "Zr", "O", "O", "O", "O", "O", "O", "Zr", "Zr", "Zr", "Zr", "Zr", "Zr", "O", "O", "O", "O", "O", "O", "O", "O", "O", "O", "O", "O", "O", "O", "O", "O", "O", "O", "Zr", "Zr", "Zr", "Zr", "Zr", "Zr", "O", "O", "O", "O", "O", "O", "Zr", "Zr", "Zr", "Zr", "Zr", "Zr", "O", "O", "O", "O", "O", "O", "O", "O", "O", "K", "K", "K", "K", "K", "K", "K", "K", "K", "K", "K", "K", "K", "K", "K", "K", "K", "K", "K", "K", "K", "K", "K", "K"], "positions_angstrom": [[-9.794, -3.877, 5.5], [-2.486, 1.207, 5.5], [-9.794, 1.207, 5.5], [-6.895, -6.737, 5.522], [-6.895, 3.432, 5.522], [-6.895, -1.652, 5.522], [-9.684, -1.245, 5.686], [-9.684, -6.33, 5.686], [-2.376, -1.245, 5.686], [-11.385, -5.068, 5.941], [-4.077, 0.016, 5.941], [-4.077, -5.068, 5.941], [-8.015, -5.159, 5.969], [-0.707, -0.075, 5.969], [-8.014, -0.075, 5.969], [-13.302, -4.239, 6.035], [-5.995, 0.846, 6.035], [-5.995, -4.239, 6.035], [-11.787, -1.805, 6.818], [-11.787, -6.889, 6.818], [-4.48, -1.805, 6.818], [-9.81, -2.55, 7.251], [-9.81, -7.635, 7.251], [-2.503, -2.55, 7.251], [-6.332, -7.603, 7.267], [-6.332, 2.565, 7.267], [-6.332, -2.519, 7.267], [-8.114, -3.813, 7.598], [-8.114, -8.898, 7.598], [-8.114, 1.271, 7.598], [-10.989, -4.342, 7.717], [-3.681, 0.742, 7.717], [-3.681, -4.342, 7.717], [-8.056, -1.252, 7.718], [-8.056, -6.336, 7.718], [-8.056, 3.832, 7.718], [-13.272, -3.821, 9.092], [-5.965, 1.264, 9.092], [-5.965, -3.821, 9.092], [-10.411, -1.83, 9.13], [-10.411, -6.914, 9.13], [-3.103, -1.83, 9.13], [-5.863, -6.356, 9.201], [-5.863, 3.813, 9.201], [-5.863, -1.271, 9.201], [-7.686, -5.062, 9.422], [-0.378, 0.022, 9.422], [-7.686, 0.022, 9.422], [-11.505, -5.102, 9.591], [-4.197, -0.018, 9.591], [-4.197, -5.102, 9.591], [-9.514, -4.374, 10.001], [-2.206, 0.711, 10.001], [-9.514, 0.711, 10.001], [-7.989, -1.825, 10.504], [-7.99, -6.909, 10.504], [-7.989, 3.26, 10.507], [-6.014, -7.638, 10.856], [-6.013, 2.53, 10.857], [-6.013, -2.553, 10.856], [-9.833, -2.53, 11.0], [-9.835, -7.615, 11.0], [-2.525, -2.53, 11.001], [-11.671, -3.834, 11.291], [-4.362, 1.25, 11.292], [-4.361, -3.833, 11.292], [-7.104, -9.45, 11.362], [-7.102, 0.718, 11.361], [-7.104, -4.363, 11.36], [-11.569, -1.293, 11.386], [-11.57, -6.377, 11.387], [-4.257, -1.292, 11.388], [-9.485, -3.818, 12.732], [-2.177, 1.264, 12.737], [-9.477, 1.265, 12.734], [-6.538, -6.885, 12.779], [-6.533, 3.278, 12.786], [-6.527, -1.799, 12.779], [-9.419, -1.287, 12.837], [-9.425, -6.372, 12.836], [-2.113, -1.288, 12.846], [-11.19, -5.082, 13.138], [-3.879, -0.002, 13.14], [-3.879, -5.088, 13.135], [-7.707, -5.124, 13.16], [-0.394, -0.039, 13.166], [-7.7, -0.039, 13.166], [-13.008, -4.402, 13.746], [-5.697, 0.682, 13.745], [-5.699, -4.411, 13.743], [-11.509, -1.752, 14.462], [-11.509, -6.831, 14.466], [-4.197, -1.75, 14.477], [-9.522, -2.634, 14.451], [-9.525, -7.718, 14.45], [-2.209, -2.642, 14.454], [-6.158, -7.642, 14.567], [-6.147, 2.524, 14.571], [-6.154, -2.571, 14.563], [-7.839, -3.833, 14.766], [-7.842, -8.916, 14.772], [-7.832, 1.25, 14.779], [-10.515, -4.302, 14.988], [-3.221, 0.795, 14.998], [-3.207, -4.306, 14.985], [-7.836, -1.394, 14.988], [-7.848, -6.477, 14.991], [-7.833, 3.689, 14.998], [-4.428, -0.28, 16.99], [-8.15, 0.043, 17.079], [-8.173, -5.018, 17.064], [-8.155, -10.101, 17.075], [-4.443, -5.219, 17.031], [-11.767, -5.034, 17.088], [-2.499, -0.209, 21.368], [-6.096, 2.388, 20.671], [-6.235, -2.643, 20.743], [-6.391, -7.554, 20.776], [-9.845, -0.057, 21.464], [-10.112, -4.99, 21.466], [-3.483, -2.044, 25.123], [-7.137, 0.498, 25.123], [-8.355, -3.739, 25.123], [-9.573, -7.976, 25.123], [-4.701, -6.281, 25.123], [-13.227, -5.434, 25.123], [-1.047, -1.197, 28.872], [-4.701, 1.345, 28.872], [-5.919, -2.892, 28.872], [-7.137, -7.129, 28.872], [-9.573, -0.35, 28.872], [-10.791, -4.586, 28.872]]}, "structure_relaxed_by_DFT": {"cell_angstrom": [[-7.308, 5.084, 0.0], [-7.308, -10.169, 0.0], [0.0, 0.0, 34.372]], "elements": ["O", "O", "O", "O", "O", "O", "O", "O", "O", "Zr", "Zr", "Zr", "Zr", "Zr", "Zr", "O", "O", "O", "O", "O", "O", "Zr", "Zr", "Zr", "Zr", "Zr", "Zr", "O", "O", "O", "O", "O", "O", "O", "O", "O", "O", "O", "O", "O", "O", "O", "O", "O", "O", "Zr", "Zr", "Zr", "Zr", "Zr", "Zr", "O", "O", "O", "O", "O", "O", "Zr", "Zr", "Zr", "Zr", "Zr", "Zr", "O", "O", "O", "O", "O", "O", "O", "O", "O", "O", "O", "O", "O", "O", "O", "O", "O", "O", "Zr", "Zr", "Zr", "Zr", "Zr", "Zr", "O", "O", "O", "O", "O", "O", "Zr", "Zr", "Zr", "Zr", "Zr", "Zr", "O", "O", "O", "O", "O", "O", "O", "O", "O", "K", "K", "K", "K", "K", "K", "K", "K", "K", "K", "K", "K", "K", "K", "K", "K", "K", "K", "K", "K", "K", "K", "K", "K"], "positions_angstrom": [[-9.794, -3.877, 5.5], [-2.486, 1.207, 5.5], [-9.794, 1.207, 5.5], [-6.895, -6.737, 5.522], [-6.895, 3.432, 5.522], [-6.895, -1.652, 5.522], [-9.684, -1.245, 5.686], [-9.684, -6.33, 5.686], [-2.376, -1.245, 5.686], [-11.385, -5.068, 5.941], [-4.077, 0.016, 5.941], [-4.077, -5.068, 5.941], [-8.015, -5.159, 5.969], [-0.707, -0.075, 5.969], [-8.014, -0.075, 5.969], [-13.302, -4.239, 6.035], [-5.995, 0.846, 6.035], [-5.995, -4.239, 6.035], [-11.787, -1.805, 6.818], [-11.787, -6.889, 6.818], [-4.48, -1.805, 6.818], [-9.81, -2.55, 7.251], [-9.81, -7.635, 7.251], [-2.503, -2.55, 7.251], [-6.332, -7.603, 7.267], [-6.332, 2.565, 7.267], [-6.332, -2.519, 7.267], [-8.114, -3.813, 7.598], [-8.114, -8.898, 7.598], [-8.114, 1.271, 7.598], [-10.989, -4.342, 7.717], [-3.681, 0.742, 7.717], [-3.681, -4.342, 7.717], [-8.056, -1.252, 7.718], [-8.056, -6.336, 7.718], [-8.056, 3.832, 7.718], [-13.272, -3.821, 9.092], [-5.965, 1.264, 9.092], [-5.965, -3.821, 9.092], [-10.411, -1.83, 9.13], [-10.411, -6.914, 9.13], [-3.103, -1.83, 9.13], [-5.863, -6.356, 9.201], [-5.863, 3.813, 9.201], [-5.863, -1.271, 9.201], [-7.686, -5.062, 9.422], [-0.378, 0.022, 9.422], [-7.686, 0.022, 9.422], [-11.505, -5.102, 9.591], [-4.197, -0.018, 9.591], [-4.197, -5.102, 9.591], [-9.514, -4.374, 10.001], [-2.206, 0.711, 10.001], [-9.514, 0.711, 10.001], [-7.997, -1.826, 10.471], [-7.997, -6.911, 10.47], [-7.997, 3.258, 10.47], [-6.025, -7.634, 10.89], [-6.025, 2.536, 10.891], [-6.025, -2.549, 10.89], [-9.832, -2.53, 11.033], [-9.832, -7.614, 11.032], [-2.524, -2.53, 11.032], [-11.674, -3.825, 11.272], [-4.367, 1.259, 11.272], [-4.367, -3.825, 11.272], [-7.108, -9.448, 11.342], [-7.109, 0.722, 11.342], [-7.11, -4.361, 11.341], [-11.549, -1.286, 11.358], [-11.549, -6.369, 11.357], [-4.242, -1.286, 11.357], [-9.488, -3.818, 12.727], [-2.178, 1.267, 12.725], [-9.488, 1.266, 12.725], [-6.506, -6.86, 12.763], [-6.504, 3.307, 12.765], [-6.505, -1.776, 12.764], [-9.403, -1.291, 12.826], [-9.403, -6.376, 12.825], [-2.098, -1.292, 12.823], [-11.198, -5.105, 13.149], [-3.89, -0.019, 13.147], [-3.89, -5.104, 13.149], [-7.709, -5.127, 13.184], [-0.401, -0.045, 13.187], [-7.707, -0.041, 13.185], [-13.017, -4.401, 13.751], [-5.709, 0.683, 13.751], [-5.71, -4.402, 13.748], [-11.512, -1.774, 14.374], [-11.509, -6.858, 14.37], [-4.205, -1.774, 14.376], [-9.543, -2.633, 14.475], [-9.544, -7.718, 14.473], [-2.236, -2.633, 14.472], [-6.173, -7.665, 14.601], [-6.169, 2.503, 14.606], [-6.172, -2.583, 14.6], [-7.848, -3.825, 14.776], [-7.847, -8.908, 14.778], [-7.848, 1.261, 14.775], [-10.514, -4.343, 14.958], [-3.203, 0.734, 14.951], [-3.208, -4.344, 14.956], [-7.827, -1.366, 14.956], [-7.829, -6.449, 14.952], [-7.829, 3.721, 14.945], [-4.438, -0.216, 16.966], [-8.208, 0.077, 17.088], [-8.22, -5.013, 17.085], [-8.208, -10.111, 17.081], [-4.434, -5.289, 16.984], [-11.763, -5.258, 16.983], [-2.407, -0.237, 21.271], [-6.05, 2.368, 20.528], [-6.162, -2.654, 20.658], [-6.368, -7.595, 20.643], [-9.797, -0.122, 21.354], [-10.069, -5.03, 21.322], [-3.483, -2.037, 25.025], [-7.137, 0.506, 25.025], [-8.355, -3.731, 25.025], [-9.573, -7.968, 25.025], [-4.701, -6.273, 25.025], [-13.226, -5.426, 25.025], [-1.047, -1.189, 28.773], [-4.701, 1.353, 28.773], [-5.919, -2.884, 28.773], [-7.137, -7.121, 28.773], [-9.573, -0.342, 28.773], [-10.791, -4.579, 28.773]]}, "work_of_adhesion_is_capped": "The calculated work to part is larger than the metal's own work of cohesion, so the work of adhesion is the latter. The work to part is the interface's, and a margin of under about 0.1 J/m² doesn't settle which would break first.", "notes_on_the_results": {"warnings": ["The first layer's atoms have moved sideways against one another by 1.7 Å in rms, so that layer has turned or rearranged under the rest of the film, and the results are for that structure. In PET-MAD this placing takes 0.65 J/m² to part, against a median of 0.64 for all 16."]}, "run_times": ["search of a film's placings with PET-MAD (132 atoms): 216 s on 16 vCPUs (AMD EPYC).", "r²SCAN+rVV10 relaxation of a slab, 5 runs (24 to 132 atoms): 16 to 426 s each on 16 vCPUs (AMD EPYC, Intel Xeon).", "r²SCAN+rVV10 levels of a slab (132 atoms): 171 s on 16 vCPUs (Intel Xeon)."]}